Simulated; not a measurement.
{"material": "amorphous Zr₅₁Si₄₉ oxide", "nominal_atomic_percent": {"O": 66.67, "Si": 16.33, "Zr": 17.0}, "how_its_cells_were_made": "The learned potential PET-MAD-S 1.6 cooled 6 melts of about 100 atoms (starting temperature 3800 to 4300 K) at 84 to 94 K/ps, with its pressure corrected to DFT's, to 45% of their starting temperature, and then to 300 K in a few ps. VASP, in r²SCAN+rVV10 without spin, then relaxed each glass's atoms and volume at 0 K. Springs kept the hot anions from pairing. So fast a quench leaves more disorder than a real glass has, and the composition may really crystallise or unmix.", "cell": "Number 3 of 6. One cell's values scatter about the glass's.", "atoms_in_the_cell": {"O": 68, "Si": 17, "Zr": 17}, "structure": {"method": "A learned potential's quench, last relaxed in r²SCAN+rVV10 by our DFT code.", "cubic_cell_side_angstrom": 11.328, "positions_angstrom": {"O": [[6.33, 9.83, 2.18], [5.44, 9.77, 5.78], [4.85, 6.16, 6.85], [9.5, 3.33, 7.74], [5.02, 7.21, 3.5], [0.86, 4.94, 4.39], [4.6, 1.87, 4.22], [6.69, 10.63, 10.84], [5.6, 3.14, 0.88], [7.47, 2.05, 10.71], [0.75, 3.39, 6.42], [6.88, 0.4, 4.49], [8.84, 10.24, 1.2], [7.03, 2.2, 8.09], [7.77, 6.66, 5.76], [2.7, 0.54, 10.55], [1.68, 8.72, 2.94], [0.98, 10.05, 9.84], [10.13, 7.97, 5.81], [8.01, 3.42, 1.58], [2.22, 3.2, 8.71], [2.34, 10.69, 7.73], [10.07, 2.52, 10.09], [3.59, 7.49, 0.83], [6.84, 1.05, 1.79], [11.23, 8.2, 0.29], [2.31, 9.76, 0.8], [10.45, 2.77, 1.46], [9.06, 1.94, 3.58], [3.08, 8.05, 7.12], [0.64, 0.98, 8.41], [1.68, 0.15, 2.63], [3.91, 4.67, 11.25], [3.6, 9.4, 9.77], [3.26, 1.61, 6.55], [3.96, 1.21, 1.54], [2.55, 5.8, 2.47], [7.15, 10.86, 8.21], [9.56, 4.56, 3.18], [4.76, 2.51, 9.76], [1.21, 6.08, 11.14], [8.54, 8.94, 7.44], [1.67, 3.34, 2.38], [11.08, 9.86, 7.44], [10.55, 7.5, 8.52], [0.27, 4.87, 9.15], [7.36, 8.36, 0.12], [8.86, 0.45, 5.91], [3.96, 10.15, 3.16], [9.3, 6.3, 1.0], [9.38, 9.82, 9.86], [9.11, 5.17, 10.15], [1.15, 2.89, 11.15], [5.22, 3.28, 6.42], [3.17, 6.03, 8.88], [6.48, 4.58, 10.2], [2.15, 5.69, 6.52], [9.32, 7.12, 3.51], [7.61, 2.8, 5.52], [7.2, 4.61, 7.58], [4.67, 0.2, 8.43], [7.59, 7.05, 9.25], [0.16, 5.92, 2.23], [7.78, 8.94, 4.67], [6.32, 5.9, 1.29], [0.0, 0.65, 0.34], [5.88, 8.48, 8.14], [3.05, 3.77, 5.04]], "Si": [[5.17, 3.75, 10.76], [1.7, 4.42, 5.66], [2.43, 10.07, 2.5], [9.29, 3.12, 2.52], [8.78, 7.63, 4.95], [4.03, 2.59, 5.55], [9.86, 6.0, 2.49], [7.31, 9.85, 0.87], [8.14, 1.43, 4.83], [7.01, 2.36, 0.92], [6.76, 3.23, 6.83], [3.32, 6.47, 7.32], [1.31, 4.83, 2.87], [10.14, 8.53, 7.35], [10.99, 2.22, 0.03], [2.51, 10.26, 10.56], [0.83, 10.69, 8.29]], "Zr": [[6.68, 6.59, 7.41], [7.52, 9.13, 9.38], [1.62, 7.49, 1.31], [2.23, 4.73, 10.0], [6.22, 0.86, 9.43], [7.56, 6.24, 11.19], [8.34, 3.51, 9.3], [4.47, 6.15, 1.84], [4.17, 9.53, 7.79], [10.75, 6.4, 10.18], [0.04, 3.02, 8.2], [7.45, 10.39, 6.23], [2.09, 1.63, 1.33], [5.23, 0.59, 2.9], [10.48, 10.07, 0.06], [5.66, 8.93, 3.93], [2.97, 1.37, 8.5]]}}, "density": {"method": "The volume that VASP's r²SCAN+rVV10 gave after the learned potential's quench.", "known_error": "It was 4% from the measured density (root mean square) in 45 oxide glasses and dense films.", "g_per_cm3": 3.56}, "thermal_conductivity": {"method": "Calculated by the harmonic theory of Allen and Feldman, in r²SCAN+rVV10 without spin, by our plane-wave PAW DFT code. That relaxed the cell's atoms again at its volume, to 0.003 eV/Å, and found its force constants by perturbation theory, at 500 eV and Γ. They were interpolated to 4×4×4 wavevectors, with the long-ranged forces of the Born charges. A mode's diffusivity sums its couplings to the others by the heat flux, and we gave that sum's delta function a Gaussian's standard deviation of 1.3 meV, which is four spacings of the lower half of the modes. The modes have Bose–Einstein statistics, and the structure is frozen at every temperature. Anharmonicity, the long free paths of sound waves, any electrons' heat and a film's interfaces are left out.", "known_error": "It usually reads low, and it failed its check on films. For about 55 bulk oxide glasses at room temperature, it gave a median 0.8 of the measured value, and 0.65 to 1.1 for eight in ten. About a quarter of those were measured as diffusivities, which we multiplied by our own heat capacities. For 19 oxide and nitride films the median was 0.8 too, but that range was 0.5 to 1.6, and it predicted the changes between one laboratory's films no better than assuming none. In–Zn and In–Ga–Zn oxides read 0.45 to 0.75, and no oxide of Hf or Zr could be checked. Other temperatures are nearly unchecked, and the cold values can be much lower still, as Si₃N₄'s was at 100 K.", "at_300_k_w_per_m_k": 0.75, "along_x_y_and_z_at_300_k_w_per_m_k": [0.767, 0.736, 0.746], "by_temperature_w_per_m_k": {"100 K": 0.382, "150 K": 0.523, "200 K": 0.623, "250 K": 0.695, "300 K": 0.75, "400 K": 0.824, "500 K": 0.87, "600 K": 0.899}}, "dielectric_response": {"method": "Perturbation theory in r²SCAN+rVV10 by our DFT code, on a shifted 2×2×2 mesh, with the ions' part from the harmonic modes at Γ. One soft mode can dominate that part in a cell.", "known_error": "These weren't themselves checked against measurements. In 356 oxide cells both constants were a median 2% above those of a method in VASP, whose static constant erred by about 25% against measured oxides. That one was 1.6 to 1.8 times too high for five of nine films with much La or Zr, and only 0.4 to 0.6 of the four highest measured constants, those of Nb₂O₅, SrTa₂O₆, LaLuO₃ and a bismuth borate.", "electronic_dielectric_constant": 3.11, "static_dielectric_constant": 9.4, "mean_born_charges_e": {"O": -2.05, "Si": 3.48, "Zr": 4.7}}, "run_times": ["r²SCAN+rVV10 relaxation, perturbation theory with a field and Allen–Feldman sums in our DFT code (102 atoms): 509 s on 16 vCPUs (AMD EPYC)."]}